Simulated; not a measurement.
{"formula": "Hf2ZrFeCu2Al3", "space_group": "Amm2", "property": "electric field gradients and quadrupole couplings", "method": {"name": "r²SCAN", "program": "dft", "known_error": "In our tests on 74 crystals, none a known magnet or with a U, 83 quadrupole couplings lay typically 10% from the measured ones, but small ones can be far off, and in four salts with nearly degenerate d orbitals Fe's Mössbauer splittings were mostly 1.6 to 3 times too large."}, "notes": ["The gradients are for atoms at rest. Vzz is the tensor's principal value of largest size. A coupling is the size of eQVzz/h, for the isotope's tabulated quadrupole moment Q (Stone, IAEA, INDC(NDS)-0833, 2021). A site's number counts its element's sites in the structure's order.", "Spin–orbit coupling is left out, which can move the gradients at and beside Hf. In our tests it moved some heavy elements' by next to nothing, and Bi's in Bi₂Se₃ by over half.", "The remaining notes are on the crystal's structure and ground state.", "r²SCAN puts the magnetic metals Cr, Fe and Co too low in energy beside many of their compounds, so one that has been made can seem unstable, most of all where that element is among its competing phases.", "r²SCAN can give a metal moments that are too large, or that the real one lacks, and can choose the wrong order."], "caution": "Some of these results are doubtful; see the notes after them.", "structure": {"cell": {"a": 4.071, "b": 11.175, "c": 6.39}, "sites": [["Hf", "4d", 0, 0.206, 0], ["Zr", "2a", 0, 0, 0.3818], ["Fe", "2a", 0, 0, 0.8002], ["Cu", "4e", 0.5, 0.1687, 0.294], ["Al", "2b", 0.5, 0, 0.038], ["Al", "4e", 0.5, 0.1207, 0.6737]], "relaxed_in": "r²SCAN", "starting_structure": "a calculated one from the Open Quantum Materials Database"}, "values": {"sites": {"Hf": {"Vzz_1e21_V_per_m2": -13.7, "asymmetry": 0.27, "isotope": "177Hf", "quadrupole_coupling_size_MHz": 1113, "highest_NQR_line_MHz": 237}, "Zr": {"Vzz_1e21_V_per_m2": -5.01, "asymmetry": 0.05, "isotope": "91Zr", "quadrupole_coupling_size_MHz": 21.3, "highest_NQR_line_MHz": 6.39}, "Fe": {"Vzz_1e21_V_per_m2": 0.35, "asymmetry": 0.58}, "Cu": {"Vzz_1e21_V_per_m2": -4.71, "asymmetry": 0.28, "Vzz_axis": "along a", "isotope": "63Cu", "quadrupole_coupling_size_MHz": 25.1, "highest_NQR_line_MHz": 12.7}, "Al1": {"Vzz_1e21_V_per_m2": -1.44, "asymmetry": 0.55, "isotope": "27Al", "quadrupole_coupling_size_MHz": 5.11, "highest_NQR_line_MHz": 1.46}, "Al2": {"Vzz_1e21_V_per_m2": -1.22, "asymmetry": 0.38, "isotope": "27Al", "quadrupole_coupling_size_MHz": 4.31, "highest_NQR_line_MHz": 1.26}}}, "ground_state": {"method": "r²SCAN", "program": "dft", "energy_above_hull_meV_per_atom": 60, "magnetic_order": "antiferromagnetic"}, "notes_on_the_results": {"notes": ["By Löwdin's projections, Cu's d orbitals hold 9.63 electrons, and dxy + dx²−y² − (dxz + dyz)/2 − dz² is +0.01, with z along the axis of Vzz. These counts move charge from anions to cations, so they compare only between sites with like neighbours, and to about 0.03 electron. A positive imbalance makes Vzz more positive, but uneven p orbitals, which aren't counted, often outweigh it.", "At Hf, Zr, Fe, Al1 and Al2, a coarser mesh of k-points may change the gradient by up to a quarter, or by 0.04 × 10²¹ V/m² where it is small.", "The gradients are those of the magnetic state, whose order, uneven filling of the orbitals or slight distortion can give a site a gradient or an asymmetry that the structure's symmetry forbids. Where it makes a site's atoms differ, the largest is given. Vzz runs from −1.22 to −1.17 at Al2. An NQR line leaves out the hyperfine field of that order, which would split it.", "The remaining notes are on the crystal's structure and ground state.", "A non-collinear magnetic order, of which none was calculated, is likely to be lower."]}, "run_times": {"this_property": ["r²SCAN single point with electric field gradients, 2 runs (18 atoms, spin-polarised): 1.9 min (336 k-points) and 3.4 min (640 k-points) on 16 vCPUs (AMD EPYC).", "r²SCAN single point (18 atoms, 336 k-points, spin-polarised): 2.9 min on 16 vCPUs (AMD EPYC).", "Together these used 2.2 vCPU-hours."]}}